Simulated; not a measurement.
{"formula": "SiC", "space_group": "P6_3mc", "property": "lattice thermal conductivity", "of": {"temperature_K": 300}, "method": {"name": "the phonons' Boltzmann equation with three-phonon, four-phonon and isotope scattering, and wave-like tunnelling between branches, on forces from r²SCAN", "program": "Our DFT code, phono3py 4.13 and FourPhonon 1.3, with our own scripts for the force constants", "known_error": "In our test of r²SCAN near 300 K on 44 crystals that are bonded in three dimensions, it lay typically 13% above single crystals' measured values and 50% above polycrystals', and one in ten was off by a factor of 2."}, "notes": ["The conductivity is a mean over directions, for the perfect lattice as it is at 0 K, whether or not that survives to this temperature.", "The force constants were fitted to the forces in 108 randomly displaced supercells, with Born charges found by perturbation theory in our DFT code with r²SCAN.", "The strongest bonds set the cubic forces' share, which says little of a loosely held atom.", "The carriers' medians are weighted by the heat that each mode carries, and that of the free path needn't be the product of the other two. These medians follow whichever modes still carry the heat, so more scattering can raise them.", "Branches are counted from the lowest at each wavevector.", "The phonons' mesh has 3,971 wavevectors, and a listed mode's share of the heat is that of all its equivalent wavevectors together. The modes nearest Γ also stand for the longer waves that the mesh misses, so their shares, and those of the lowest frequencies, depend on the mesh.", "The grains' walls are taken to scatter every phonon.", "Wavevectors q are in the reciprocal axes of the conventional cell.", "The remaining notes are on the crystal's structure and ground state.", "The gap in r²SCAN is typically 20 to 30% too narrow, by our tests."], "caution": "The crystal's structure or ground state is in some doubt; see the notes after the results.", "values": {"conductivity_W_per_m_K": 480, "conductivity_by_axis_W_per_m_K": {"a": 500, "b": 500, "c": 430}, "isotopically_pure_conductivity_W_per_m_K": 540, "conductivity_in_100_nm_grains_W_per_m_K": 100, "lattice_thermal_diffusivity_mm2_per_s": 220, "isochoric_heat_capacity_MJ_per_m3_K": 2.15, "heat_carriers": {"median_free_path_nm": 950, "median_speed_km_per_s": 7.1, "median_lifetime_ps": 100, "percent_of_heat_capacity_that_carries_half_the_heat": 1.5}, "frequency_below_which_heat_is_carried_cm-1": {"50%": 166, "90%": 364}, "percent_of_heat_by_frequency_cm-1": {"0 to 50": 6, "50 to 100": 19, "100 to 150": 20, "150 to 200": 15, "200 to 250": 9, "250 to 300": 11, "300 to 350": 9, "350 to 400": 5, "400 to 450": 3, "over 450": 4}, "percent_of_heat_by_branch": {"1": 34, "2": 28, "3": 25, "4": 6, "5": 6, "6": 1, "7 to 12": 0}, "modes_that_carry_the_most_heat": [{"branch": 1, "at": "q = (1/19, 0, 1/11)", "equivalent_wavevectors": 12, "frequency_cm-1": 68, "speed_km_per_s": 7.6, "lifetime_ps": 780, "percent_of_heat": 4.4}, {"branch": 3, "at": "q = (1/19, 0, 0)", "equivalent_wavevectors": 6, "frequency_cm-1": 84, "speed_km_per_s": 13, "lifetime_ps": 470, "percent_of_heat": 4.3}, {"branch": 3, "at": "q = (1/19, 0, 1/11)", "equivalent_wavevectors": 12, "frequency_cm-1": 106, "speed_km_per_s": 12, "lifetime_ps": 300, "percent_of_heat": 4.1}, {"branch": 1, "at": "q = (1/19, 0, 0)", "equivalent_wavevectors": 6, "frequency_cm-1": 47, "speed_km_per_s": 7.1, "lifetime_ps": 1100, "percent_of_heat": 3.3}, {"branch": 2, "at": "q = (1/19, 0, 0)", "equivalent_wavevectors": 6, "frequency_cm-1": 53, "speed_km_per_s": 7.9, "lifetime_ps": 880, "percent_of_heat": 3.2}, {"branch": 2, "at": "q = (1/19, 0, 1/11)", "equivalent_wavevectors": 12, "frequency_cm-1": 76, "speed_km_per_s": 8.5, "lifetime_ps": 360, "percent_of_heat": 2.5}, {"branch": 3, "at": "q = (1/19, 1/19, 1/11)", "equivalent_wavevectors": 12, "frequency_cm-1": 156, "speed_km_per_s": 12, "lifetime_ps": 160, "percent_of_heat": 1.7}, {"branch": 1, "at": "q = (1/19, 1/19, 0)", "equivalent_wavevectors": 6, "frequency_cm-1": 81, "speed_km_per_s": 7.1, "lifetime_ps": 670, "percent_of_heat": 1.5}], "heat_capacity_weighted_anharmonic_linewidth_percent_of_frequency": 0.13, "cubic_forces_at_classical_thermal_displacements_percent_of_harmonic": 11, "four_phonon_percent_of_heat_carrying_phonons_scattering": 1, "tunnelling_percent_of_conductivity": 0}, "measured": ["Measured on SiC (4H, P63mc): thermal conductivity 490 W/(m K) (300 K).", "Measured on SiC (6H, P63mc): thermal conductivity 4.9 W/(cm K), or 490 W/(m K) (in the basal plane, 298 K).", "Measured on SiC (4H, P63mc): thermal conductivity 345 W/(m K) (single crystal, along c, 300 K, semi-insulating).", "Measured on SiC (4H, P63mc): thermal conductivity 4.9 W/(cm K) (298 K, high purity).", "Measured on SiC (α, P63mc): thermal conductivity 490 W/(m K) (in the basal plane).", "Measured on SiC (6H, P63mc): thermal conductivity 273 W/(m K) (single crystal, along c, 300 K, semi-insulating).", "Measured on SiC (6H, P63mc): thermal conductivity 4.9 W/(cm K) (300 K).", "Measured on SiC (6H, P63mc): thermal conductivity 490 W/(m K) (single crystal, in the basal plane, 300 K, high purity)."], "structure": {"cell": {"a": 3.075, "c": 5.048}, "sites": [["Si", "2b", "1/3", "2/3", 0], ["C", "2b", "1/3", "2/3", 0.3758]], "relaxed_in": "r²SCAN", "starting_structure": "a measured one from the Crystallography Open Database"}, "ground_state": {"method": "r²SCAN", "program": "our DFT code", "energy_above_hull_meV_per_atom": 0, "magnetic_order": "none"}, "notes_on_the_results": {"notes": ["The conductivity would be 1% higher without four-phonon scattering, and 5% lower in the relaxation-time approximation.", "Our own correction for the longest sound waves, which phono3py's mesh samples poorly, gives 11% of the conductivity.", "A separate calculation of its harmonic spectrum, by frozen waves, found no imaginary mode at its own wavevectors.", "The remaining notes are on the crystal's structure and ground state.", "Another structure of this formula is level with the crystal within the error of its estimate. The estimate rests on a stored DFT result in VASP's r²SCAN, shifted by a fit to the scale of our DFT code's r²SCAN. Only the shift depends on a structure that a learned potential relaxed."]}, "run_times": {"this_property": ["Drawing of randomly displaced supercells: 1 s on 4 vCPUs (Intel Xeon).", "Our DFT code, r²SCAN single point, 108 runs: from 3 s (20 atoms, 18 k-points) to 27 s (32 atoms, 18 k-points) on 4 vCPUs, summing to 14 min.", "Our DFT code, r²SCAN single point, 3 runs: from 4 s (24 atoms, 18 k-points) to 12 s (28 atoms, 24 k-points) on 16 vCPUs, summing to 26 s.", "Our DFT code, r²SCAN single point (24 atoms, 18 k-points): 2 s on one H100 GPU.", "Our DFT code, r²SCAN DFPT permittivity and Born charges with their ground state (4 atoms, 320 k-points, 320-point k-mesh for the density and further k-points of its own for the field's response): 9 s on 4 vCPUs (AMD EPYC).", "phono3py and FourPhonon, phonon Boltzmann transport with three-phonon scattering and randomly sampled four-phonon processes, after a fit of force constants to given forces (4 atoms, 3,971 three-phonon q-points): 4.2 min on 16 vCPUs (AMD EPYC).", "Together these used 2.2 vCPU-hours and 2 s of an H100."]}}